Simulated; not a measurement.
{"formula": "Zn3BeTe4", "space_group": "I-42m", "property": "Seebeck coefficient against doping and temperature", "of": {"carriers": "holes"}, "method": {"name": "Boltzmann equation at a constant relaxation time, on r²SCAN's bands with spin–orbit coupling and without rVV10", "program": "The DFT code and BoltzTraP2 26.3.1", "known_error": "In our only tests with gaps over 1 eV in r²SCAN, on three oxides and TiCoSb, whose gaps reach 2.2 eV, it fell short of all 14 measured coefficients, typically by a third."}, "notes": ["BoltzTraP2 interpolated the bands from 232 k-points that symmetry leaves distinct, and misses further points near the edges by about 2 meV.", "Each mass is that of one parabolic band with as many holes and the same conductivity or Seebeck coefficient.", "The values without an axis are for grains of all orientations side by side.", "While one sign of carrier conducts, the coefficient depends on how the relaxation time changes with energy, and not on its length. The second set of values has scattering in proportion to the density of states, which in doped crystals missed measurements by more, nearly always falling short, and sometimes had the wrong sign.", "The highest power factor is sought among the dopings of 10¹⁷ to 10²¹ per cm³ that give the coefficient the carriers' own sign, and leave the Fermi level within 0.5 eV of the gap.", "Doping only moves the Fermi level in the static crystal's bands, which is crude at 10²¹ per cm³. Phonon drag and polarons are left out, and whether the crystal can be so doped or so heated isn't calculated.", "The remaining notes are on the crystal's structure and ground state.", "The gap in r²SCAN+rVV10 is typically 20 to 30% too narrow, by our tests.", "With spin–orbit coupling a gap in r²SCAN+rVV10 is usually too narrow, so it needn't be nearer the real one than the gap without."], "values": {"net_doping_per_cm3": [1e+18, 1e+19, 1e+20, 1e+21], "seebeck_coefficient_microvolt_per_K": {"300 K": [450, 259, 99, 29], "600 K": [549, 352, 171, 58], "900 K": [609, 412, 223, 85]}, "seebeck_coefficient_with_scattering_by_density_of_states_microvolt_per_K": {"300 K": [367, 190, 61, 9], "600 K": [480, 286, 116, 20], "900 K": [540, 343, 159, 34]}, "seebeck_coefficient_by_axis_microvolt_per_K": {"a": {"300 K": [449, 258, 99, 29], "600 K": [549, 353, 171, 58], "900 K": [609, 412, 224, 86]}, "c": {"300 K": [453, 260, 98, 29], "600 K": [549, 352, 170, 57], "900 K": [608, 411, 222, 85]}}, "conductivity_over_relaxation_time_1e18_per_ohm_m_s": {"300 K": [0.059, 0.59, 5.7, 44], "600 K": [0.056, 0.56, 5.4, 44], "900 K": [0.053, 0.53, 5.1, 42]}, "conductivity_over_relaxation_time_by_axis_1e18_per_ohm_m_s": {"a": {"300 K": [0.059, 0.59, 5.6, 44], "600 K": [0.056, 0.56, 5.4, 44], "900 K": [0.052, 0.52, 5.1, 43]}, "c": {"300 K": [0.06, 0.6, 5.8, 44], "600 K": [0.057, 0.57, 5.5, 43], "900 K": [0.053, 0.53, 5.2, 42]}}, "fermi_level_below_the_valence_band_top_eV": {"300 K": [-0.06, 0.0, 0.11, 0.41], "600 K": [-0.19, -0.07, 0.08, 0.4], "900 K": [-0.34, -0.16, 0.04, 0.38]}, "conductivity_mass_in_electron_masses": {"300 K": [0.47, 0.48, 0.5, 0.64], "600 K": [0.5, 0.5, 0.52, 0.65], "900 K": [0.53, 0.54, 0.55, 0.66]}, "seebeck_mass_in_electron_masses": {"300 K": [0.71, 0.73, 0.77, 0.97], "600 K": [0.77, 0.77, 0.8, 0.98], "900 K": [0.82, 0.82, 0.84, 1.0]}, "highest_power_factor_over_relaxation_time_1e10_W_per_m_K2_s": {"300 K": 5.7, "600 K": 17, "900 K": 32}, "doping_at_that_power_factor_per_cm3": {"300 K": 6e+19, "600 K": 2e+20, "900 K": 5e+20}, "seebeck_coefficient_at_that_power_factor_microvolt_per_K": {"300 K": 130, "600 K": 122, "900 K": 115}, "gap_of_these_bands_eV": 2.04}, "structure": {"cell": {"a": 5.972, "c": 11.918}, "sites": [["Zn", "2a", 0, 0, 0], ["Zn", "4d", 0, 0.5, 0.25], ["Be", "2b", 0, 0, 0.5], ["Te", "8i", 0.2368, 0.2368, 0.3802]], "relaxed_in": "r²SCAN+rVV10", "starting_structure": "a calculated one from the Alexandria database"}, "ground_state": {"method": "r²SCAN+rVV10", "program": "dft", "energy_above_hull_meV_per_atom": 6, "magnetic_order": "none"}, "notes_on_the_results": {"notes": ["The bands have a gap of 2.04 eV, against a gap of 2.32 eV without spin–orbit coupling.", "Within 0.3 eV of their top, the valence bands have maxima at Γ (one valley) and at Γ (one valley, 0.02 eV lower)."]}, "run_times": {"this_property": ["r²SCAN single point, 2 runs (8 atoms): 8 s (200 k-points) and 13 s (75 k-points) on 4 vCPUs.", "r²SCAN single point with band energies, 2 runs (8 atoms, 75 k-points): 8 s (bands at 25 k-points) and 21 s (bands at 49 k-points) on 4 vCPUs.", "r²SCAN+SOC single point with band energies, 4 runs (8 atoms, 75 k-points): from 11 s (bands at 21 k-points) to 33 s (bands at 111 k-points) on 16 vCPUs (AMD EPYC), summing to 89 s.", "BoltzTraP2, band interpolation and Boltzmann transport (8 atoms, 18 bands, 232 irreducible k-points): 11 s on 4 vCPUs (AMD EPYC).", "BoltzTraP2, band interpolation and search for valleys (8 atoms, 18 bands, 232 irreducible k-points): 11 s on 4 vCPUs (AMD EPYC).", "Together these used 29 vCPU-minutes."]}}